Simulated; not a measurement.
{"formula": "CaSnGeO5", "space_group": "C2/c", "property": "large polarons", "method": {"name": "r²SCAN, by Fröhlich's model and Feynman's solution of it, from the band masses, the Born charges and the vibrations at Γ", "program": "dft", "known_error": "In our tests on six simple semiconductors and halides, the electrons' coupling lay within 20% of the value that follows from measurements in five (listed by Devreese, arXiv:cond-mat/0004497) and was half of it in CuCl (whose measured phonon we took from memory), and holes, edges of d or f bands and compounds of Pb, Bi or Po weren't tested."}, "notes": ["Spin–orbit coupling is left out. Where an edge is made of the levels of Sn, other than s levels, it can change that carrier's mass severalfold, and the other values change with the mass.", "Masses are in electron masses, at the polar phonons' energy from each band edge, and α is the Fröhlich coupling. The model leaves out short-range forces, which can trap a carrier whatever its α.", "Here k is in the reciprocal vectors of the cell that is given.", "The remaining notes are on the crystal's structure and ground state.", "The gap in r²SCAN is typically 20 to 30% too narrow, by our tests."], "caution": "Some of these results are doubtful; see the notes after them.", "values": {"electron_frohlich_coupling": 2.12, "electron_polaron_binding_meV": 118, "electron_polaron_mass_m_e": 0.54, "hole_frohlich_coupling": null, "hole_polaron_binding_meV": null, "hole_polaron_mass_m_e": null, "mean_longitudinal_polar_phonon_meV": 54}, "structure": {"cell": {"a": 6.788, "b": 9.097, "c": 7.264, "beta": 113.49}, "sites": [["Ca", "4e", 0, 0.3324, 0.25], ["Sn", "4a", 0, 0, 0], ["Ge", "4e", 0, 0.6807, 0.25], ["O", "4e", 0, 0.085, 0.25], ["O", "8f", 0.1132, 0.2098, 0.6179], ["O", "8f", 0.1796, 0.4417, 0.9232]], "relaxed_in": "r²SCAN", "starting_structure": "a calculated one from the Alexandria database"}, "ground_state": {"method": "r²SCAN", "program": "dft", "energy_above_hull_meV_per_atom": 0, "magnetic_order": "none"}, "notes_on_the_results": {"notes": ["ε∞ is 3.45 and ε₀ is 13.3, and 1/ε∞ − 1/ε₀, as a mean over directions, is 0.211. The longitudinal polar modes that screen most lie between 16 and 103 meV. One mean stands for them only roughly.", "Electrons, at Γ: the conductivity mass is 0.36, and α uses ⟨√m⟩² = 0.36. Summed over the polar modes, α is 2.12, and with a mean phonon of 54 meV the length √(ħ/2mω) is 14.0 Å. The polaron is bound by 118 meV, and its mass is 0.54.", "Holes, at Γ: the conductivity mass is 2.2, and α uses ⟨√m⟩² = 4.3. Summed over the polar modes, α is 7.44, and with a mean phonon of 54 meV the length √(ħ/2mω) is 4.0 Å. The polaron is bound by 471 meV, and its mass is 95. With the band's anisotropy, the coupling is taken to add to the polaron's mass as α = 8.45 would in a round band. By direction and band, the masses run from about 1.3 to 36 or more, so one mass stands for them only roughly. The polaron's binding and mass are unsure, since so strongly coupled a carrier may well trap itself and hop, which a large polaron's model doesn't describe. None of these numbers for the holes counts as a value, since in r²SCAN another valley at the zone-boundary point k = (0.5, 0.5, 0), or a flat stretch of the band, lies within 0.05 eV of their edge, and the model leaves that out."]}, "run_times": {"this_property": ["r²SCAN DFPT Γ-point phonons, permittivity and Born charges with their ground state (16 atoms, 48 k-points, further k-points of its own for the field's response): 38 s on 16 vCPUs (AMD EPYC).", "r²SCAN single point with band energies (16 atoms, 48 k-points, bands at 105 k-points): 7 s on 16 vCPUs (AMD EPYC).", "r²SCAN single point with band energies, 2 runs (16 atoms, 48 k-points, bands at 22 k-points): 13 to 14 s each on 4 vCPUs (AMD EPYC).", "Together these used 14 vCPU-minutes."]}}